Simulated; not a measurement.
{"formula": "CoAlW2O8", "space_group": "P-1", "property": "magnetic ordering temperature, exchange couplings and magnons", "method": {"name": "r²SCAN linear response, with a classical Monte Carlo", "program": "The DFT code and UppASD 6.0.2"}, "notes": ["These values belong to the calculated collinear order, which may well not be the real one, and another order would have others.", "The spins are turned slightly, with all the electrons free to relax, and the energy is mapped on E = −Σ J e·e over pairs of unit vectors, so a positive J favours parallel spins.", "The response leaves out the U with which the crystal was relaxed.", "The model leaves out anisotropy, which can hold a collinear order against a small gain.", "The Curie–Weiss temperature is much rougher than an ordering temperature, and can have the wrong sign where couplings compete.", "A coupling's neighbours are the number of such pairs that an atom of its first site has, on average.", "An element's sites are numbered as they come in the structure.", "The values leave out spin–orbit coupling.", "The remaining notes are on the crystal's structure and ground state.", "The gap in r²SCAN+U may be too narrow, but a U on Mo or W can also open a gap in a crystal that is really a metal.", "The magnetic orders were compared without spin–orbit coupling, which is strong on W, and can change which is lowest.", "r²SCAN+U can choose the wrong magnetic order, or give one to a crystal that really has none."], "caution": "Some of these results are doubtful; see the notes after them.", "structure": {"cell": {"a": 4.993, "b": 5.557, "c": 9.071, "alpha": 90.46, "beta": 89.26, "gamma": 89.06}, "sites": [["Co", "2i", 0.2441, 0.1468, 0.2602], ["Al", "2i", 0.2549, 0.1577, 0.7409], ["W", "2i", 0.2446, 0.6777, 0.9969], ["W", "2i", 0.2444, 0.6625, 0.4962], ["O", "2i", 0.0641, 0.384, 0.1108], ["O", "2i", 0.0696, 0.8604, 0.1352], ["O", "2i", 0.0837, 0.3799, 0.6235], ["O", "2i", 0.1208, 0.8888, 0.6328], ["O", "2i", 0.3843, 0.8955, 0.8745], ["O", "2i", 0.4102, 0.3839, 0.3923], ["O", "2i", 0.4246, 0.3835, 0.8906], ["O", "2i", 0.425, 0.8665, 0.356]], "relaxed_in": "r²SCAN+U (U = 2.3 eV on Co and 3 eV on W)", "starting_structure": "a calculated one from the Materials Project"}, "values": {"neel_temperature_K": null, "mean_field_temperature_K": null, "curie_weiss_temperature_K": -69, "model_keeps_the_order": false, "magnon_bandwidth_meV": null, "mean_spins_with_what_they_induce_μB": {"Co": 2.77, "W2": 0.61}, "chief_couplings": [{"pair": "W2–W2", "distance_Å": 3.06, "neighbours": 1, "spins": "opposed", "J_meV": -31.9}, {"pair": "W2–W2", "distance_Å": 3.1, "neighbours": 1, "spins": "parallel", "J_meV": 9.1}, {"pair": "Co–W2", "distance_Å": 3.42, "neighbours": 1, "spins": "parallel", "J_meV": 3.3}, {"pair": "Co–W2", "distance_Å": 3.45, "neighbours": 1, "spins": "opposed", "J_meV": -31.9}, {"pair": "Co–W2", "distance_Å": 3.56, "neighbours": 1, "spins": "opposed", "J_meV": -4.4}, {"pair": "Co–W2", "distance_Å": 3.56, "neighbours": 1, "spins": "opposed", "J_meV": 2.1}, {"pair": "Co–W2", "distance_Å": 5.61, "neighbours": 1, "spins": "parallel", "J_meV": 5.4}, {"pair": "Co–W2", "distance_Å": 5.61, "neighbours": 1, "spins": "opposed", "J_meV": -1.6}, {"pair": "Co–Co", "distance_Å": 5.56, "neighbours": 1, "spins": "parallel", "J_meV": -1.3}, {"pair": "Co–Co", "distance_Å": 5.56, "neighbours": 2, "spins": "parallel", "J_meV": 0.4}, {"pair": "Co–Co", "distance_Å": 6.42, "neighbours": 1, "spins": "parallel", "J_meV": -4.3}]}, "ground_state": {"method": "r²SCAN+U", "program": "dft", "energy_above_hull_meV_per_atom": 52, "magnetic_order": "antiferromagnetic"}, "notes_on_the_results": {"notes": ["In this calculation it is an insulator, with a gap of 0.27 eV. That is judged on a k-mesh, between whose points so narrow a gap may close.", "All of one atom's couplings add up to: Co +47.2, W2 +87.7 meV. In such a sum each counts as positive where it favours this order. The model fades them out between 7 and 14 Å, and each sum is of the faded ones, though the chief couplings are given whole. In the model, parallel spins lie 54 meV per spin above this order, with the structure held.", "Cooled in UppASD, the model ends in a spiral or canted state, 0.59 meV per spin below this order. That gain is 1.7% of the cooled state's energy. In that state the Co–W2 pairs at 3.56 Å that are opposed in this order have a mean cosine of −0.58, and the Co–Co pairs at 6.42 Å that are parallel in this order have a mean cosine of −0.20.", "In a classical Monte Carlo (UppASD) the cooled state orders at 86 K, against 278 K in mean field. Since that state isn't the collinear order that was calculated, neither of its temperatures is given as a value.", "The response is on a k-mesh of 63 points, with a smearing of 0.05 eV.", "With the same couplings, quantum spins that all had one S would have mean-field and Curie–Weiss temperatures (S + 1)/S times as large as these classical ones. But the model's moments differ in size, and if the real spins do too, no such factor holds.", "The remaining notes are on the crystal's structure and ground state.", "A U works against bonds between atoms of Mo or W, and favours moments in their place. In this crystal, atoms of Mo or W have moments, and their polyhedra share edges or faces. Not all such neighbours really bond. But if these do, their moments, their couplings and the gap may be false, and a form with shorter bonds may be more stable. An oxide may also seem much more stable than it is: of 36 with such moments, the U lowered the energy above the hull in 28, and by over 100 meV per atom in 11."]}, "run_times": {"this_property": ["r²SCAN single point (48 atoms, 36 k-points, spin-polarised, light settings): 1.7 min on 16 vCPUs (AMD EPYC).", "r²SCAN single point with exchange couplings (48 atoms, 63 k-points, spin-polarised): 25 min on 16 vCPUs (Intel Xeon).", "UppASD, classical Heisenberg Monte Carlo temperature scan with the model's ground state (8 spins and 716 couplings per cell, supercells of some thousands of spins): 6.7 min on 2 vCPUs (AMD EPYC).", "Together these used 7.4 vCPU-hours."]}}